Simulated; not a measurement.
{"material": "amorphous SiO₂/largely crystalline HfO₂ with an oxide layer of 75% V and 25% La", "family": "dipole layers between amorphous silica and largely crystalline hafnia", "design": {"dopant": "La", "codopant": "V", "share": 75}, "added_cations_1e14_per_cm2": {"La": 1.81, "V": 5.44}, "method": "Learned potentials made this structure. NEP89 quenched the two films, and PET-MAD relaxed them, and then, with every mass set to 25 u, melted the middle of the stack at 5000 K, held it at 3200 K for 4.5 ps, cooled it to 1400 K in 9 ps and then to 100 K, and relaxed it. r²SCAN at 500 eV (PAW, Γ point, dipole correction) then relaxed it for up to 12 steps, towards 0.12 eV/Å. Atoms tagged 0 stayed where the potentials put them, and those tagged 2 moved as one body. The undoped stacks' and crystalline oxides' values were calculated beforehand in the DFT code, with the same PAW files. A threshold shift is the vacuum step of a blank, which is the same stack with a layer of HfO₂, less this stack's.", "check_against_measurements": "This method missed its check: for six elements, differences between mean shifts were 0.32 V off, where 0.25 was allowed and predicting no change gives 0.44. That supports a large change's direction, and not its size. The other quantities are unchecked. No measured shift was compared for V.", "limits": "There is no silicon channel, gate metal or fixed charge, and the layer was put at the interface by hand. The potentials have no explicit long-range electrostatics. PET-MAD's energies favour large dipoles more than r²SCAN's do, so it probably exaggerates differences between layers. The slab's free faces can set its gap. The melt's height is fixed by an assumed volume for each oxide, which the added thickness mostly repeats.", "note": "This is one small glass. Its step scatters from glass to glass by 0.6 to 1.2 V, depending on the layer, so only the mean of many is a prediction. A state's shares are as the DFT code divides it among the atoms, and another division would give other shares.", "zero_of_the_shifts": "The blank only adds HfO₂ to HfO₂, which should shift nothing, yet its vacuum step lies 0.26 ± 0.05 V from that of the stack with no layer, for an unknown cause. So the zero of these shifts is unsure by about that much, and those from the blank were mostly more negative than the measured ones.", "threshold_shift_of_all_cells_V": {"mean": -0.343, "standard_error": 0.073, "cells": 127, "mean_from_the_stack_with_no_layer": -0.077}, "r2SCAN": {"vacuum_step_hafnia_less_silica_eV": -0.442, "slab_gap_eV": 1.083, "highest_filled_state_shares": {"O": 0.95, "Si": 0.0, "Hf": 0.05, "La": 0.0, "V": 0.0}, "lowest_empty_state_shares": {"O": 0.27, "Si": 0.01, "Hf": 0.01, "La": 0.0, "V": 0.71}, "threshold_shift_V": -0.927, "largest_force_left_eV_per_angstrom": 0.11, "dopants": {"La": {"effective_coordination_number": 4.5, "oxygen_bond_angstrom": 2.36, "share_of_its_oxygens_on_Si": 0.5, "share_of_its_oxygens_on_Hf": 0.3}, "V": {"effective_coordination_number": 3.81, "oxygen_bond_angstrom": 1.706, "share_of_its_oxygens_on_Si": 0.23, "share_of_its_oxygens_on_Hf": 0.5}}, "Si_O_Si_bridges": 42, "oxygens_on_one_Si": 12, "O_O_bonds": 0}, "structure_from_the_learned_potentials": {"cell_angstrom": [10.5, 10.5, 30.0], "elements": "O O Si O O O O Si Si O O Si O O O Si O O Si Si Si O O Si O O O Si O O Si Si O O O O O Si Si O O O Si Si O O Si O O Si O O O O O O O O O Si O Si Si O O O O Si Si O O Si Hf O O O Hf Hf O O O Hf O Hf O Hf Hf O O Hf Hf O O O O Hf O O O O Hf Hf O Hf Hf O O O O O O O O O Hf Hf Hf Hf O O O O O Hf O O Hf O O O O Hf O O O Hf Hf O O O Hf O O O O O O O O O O O La V O O V V O O O V O O V O V O O La", "tags": "10001011101011000110110111110011001110110101000100010101111001010000100011221212111121222222212221121212211211221112122212211111111212221122122111111111111111111111111111", "positions_angstrom": [[9.51, 2.324, 10.778], [0.514, 7.755, 8.07], [7.578, 5.099, 6.108], [5.448, 2.96, 7.462], [10.207, 10.26, 11.032], [6.96, 9.418, 5.891], [9.256, 7.899, 11.891], [7.945, 2.446, 11.271], [2.633, 0.546, 9.51], [1.35, 4.02, 5.524], [1.197, 7.268, 11.565], [0.034, 3.964, 6.508], [1.293, 1.424, 9.732], [2.996, 0.695, 14.194], [3.249, 5.728, 5.754], [6.077, 6.374, 8.362], [7.47, 6.648, 5.534], [9.973, 6.195, 9.918], [10.254, 1.075, 10.087], [3.808, 7.034, 6.518], [5.927, 4.523, 10.502], [7.333, 3.778, 10.536], [5.039, 7.69, 5.689], [10.017, 4.061, 17.109], [3.652, 7.816, 10.828], [7.946, 9.376, 10.101], [7.016, 1.25, 10.685], [3.913, 4.762, 12.696], [6.71, 7.757, 7.795], [0.316, 5.029, 7.7], [6.747, 10.422, 9.794], [3.453, 9.569, 14.224], [4.504, 6.445, 7.892], [2.979, 3.756, 7.595], [8.019, 2.6, 12.852], [3.074, 10.477, 10.962], [9.951, 5.438, 12.496], [4.164, 3.02, 8.419], [10.189, 6.641, 11.481], [4.238, 9.261, 15.565], [4.05, 3.232, 5.271], [2.066, 6.167, 9.345], [5.555, 2.891, 5.856], [8.868, 9.408, 11.438], [9.461, 0.794, 8.702], [3.743, 1.508, 8.828], [9.966, 0.881, 7.172], [5.429, 9.666, 10.372], [0.534, 10.145, 6.86], [2.902, 4.169, 6.004], [2.411, 9.718, 8.599], [6.108, 6.031, 9.932], [6.595, 4.036, 5.344], [0.631, 4.26, 15.897], [0.008, 2.388, 6.896], [2.959, 2.886, 15.934], [5.44, 4.655, 12.076], [2.934, 5.354, 11.61], [4.356, 9.304, 12.893], [0.559, 6.25, 8.71], [9.084, 4.483, 5.942], [4.148, 9.299, 11.265], [1.488, 8.949, 7.514], [4.686, 3.791, 9.758], [8.576, 0.774, 6.362], [6.12, 1.372, 5.681], [6.996, 5.216, 7.643], [7.029, 0.372, 6.617], [2.495, 6.695, 10.812], [2.605, 8.134, 6.628], [6.599, 0.377, 8.241], [6.583, 7.89, 6.17], [3.813, 0.274, 20.566], [3.093, 5.495, 20.974], [6.373, 5.53, 24.721], [1.454, 0.282, 22.915], [3.865, 3.614, 20.539], [2.565, 9.029, 23.197], [6.806, 7.135, 12.824], [9.23, 3.78, 22.716], [2.866, 7.749, 18.786], [9.769, 3.911, 20.592], [4.822, 9.312, 19.604], [9.406, 7.33, 20.691], [3.93, 2.032, 24.685], [3.854, 7.352, 20.538], [10.478, 0.278, 24.302], [3.984, 0.283, 22.721], [9.179, 2.031, 24.676], [2.568, 2.032, 23.206], [7.814, 5.529, 23.193], [9.177, 5.534, 24.672], [6.374, 9.025, 24.721], [6.624, 2.575, 17.296], [1.121, 2.03, 24.729], [5.229, 0.276, 24.306], [3.981, 3.779, 22.722], [2.7, 0.052, 18.842], [3.532, 5.861, 16.652], [6.7, 3.777, 22.914], [6.896, 5.52, 19.477], [5.228, 7.277, 24.299], [10.446, 7.484, 15.528], [5.228, 3.778, 24.307], [7.816, 2.029, 23.198], [2.672, 9.029, 21.08], [5.097, 1.673, 20.054], [1.451, 3.78, 22.915], [8.082, 5.591, 21.122], [8.46, 8.461, 16.835], [9.228, 7.278, 22.71], [6.701, 0.278, 22.911], [0.12, 7.526, 18.347], [5.802, 3.996, 20.106], [3.958, 9.274, 17.731], [10.476, 3.78, 24.304], [9.171, 0.629, 17.144], [2.564, 5.531, 23.199], [1.12, 5.532, 24.723], [9.232, 0.283, 22.714], [7.43, 0.37, 15.894], [3.979, 7.277, 22.715], [6.373, 2.026, 24.725], [6.881, 2.294, 19.47], [0.106, 5.722, 20.656], [2.765, 2.028, 21.118], [9.287, 0.297, 20.525], [8.129, 9.046, 21.09], [0.508, 4.154, 18.39], [8.006, 0.694, 18.798], [9.395, 2.585, 16.756], [10.476, 7.279, 24.296], [5.633, 6.757, 20.198], [1.447, 7.28, 22.904], [3.931, 9.028, 24.671], [7.814, 9.028, 23.191], [2.297, 4.378, 17.215], [1.976, 8.864, 14.141], [6.698, 7.279, 22.904], [1.122, 9.026, 24.721], [1.326, 9.095, 19.154], [9.18, 9.03, 24.666], [3.929, 5.532, 24.676], [10.372, 2.018, 20.548], [5.267, 2.036, 14.838], [10.123, 10.15, 15.499], [3.266, 3.649, 18.666], [6.119, 5.271, 17.483], [8.147, 10.015, 12.738], [10.389, 10.443, 18.526], [8.306, 3.841, 19.184], [8.269, 6.984, 18.927], [7.827, 8.786, 14.492], [0.836, 8.888, 15.502], [7.865, 1.863, 21.113], [9.054, 5.394, 16.87], [6.074, 1.365, 16.336], [6.147, 5.97, 13.753], [6.13, 6.97, 15.25], [0.083, 9.037, 20.689], [5.028, 0.537, 17.305], [3.601, 2.25, 14.543], [4.299, 5.689, 13.942], [3.34, 3.314, 13.182], [9.242, 7.124, 17.472], [1.811, 9.096, 16.871], [5.197, 6.39, 16.683], [7.263, 4.852, 14.239], [5.364, 7.762, 17.572], [9.376, 3.955, 13.964]]}, "structure_after_r2SCAN": {"cell_angstrom": [10.5, 10.5, 30.0], "elements": "O O Si O O O O Si Si O O Si O O O Si O O Si Si Si O O Si O O O Si O O Si Si O O O O O Si Si O O O Si Si O O Si O O Si O O O O O O O O O Si O Si Si O O O O Si Si O O Si Hf O O O Hf Hf O O O Hf O Hf O Hf Hf O O Hf Hf O O O O Hf O O O O Hf Hf O Hf Hf O O O O O O O O O Hf Hf Hf Hf O O O O O Hf O O Hf O O O O Hf O O O Hf Hf O O O Hf O O O O O O O O O O O La V O O V V O O O V O O V O V O O La", "tags": "10001011101011000110110111110011001110110101000100010101111001010000100011221212111121222222212221121212211211221112122212211111111212221122122111111111111111111111111111", "positions_angstrom": [[9.498, 2.372, 10.74], [0.514, 7.755, 8.07], [7.578, 5.099, 6.108], [5.448, 2.96, 7.462], [10.061, 10.315, 11.137], [6.96, 9.418, 5.891], [9.201, 7.845, 11.827], [7.941, 2.476, 11.253], [2.616, 0.554, 9.508], [1.35, 4.02, 5.524], [1.174, 7.33, 11.533], [0.034, 3.964, 6.508], [1.255, 1.385, 9.754], [3.111, 0.862, 14.243], [3.249, 5.728, 5.754], [6.077, 6.374, 8.362], [7.47, 6.648, 5.534], [9.98, 6.165, 9.906], [10.207, 1.066, 10.118], [3.808, 7.034, 6.518], [5.908, 4.539, 10.506], [7.313, 3.797, 10.52], [5.039, 7.69, 5.689], [9.919, 4.362, 17.12], [3.644, 7.875, 10.838], [7.895, 9.366, 10.147], [7.023, 1.266, 10.679], [3.904, 4.785, 12.695], [6.71, 7.757, 7.795], [0.316, 5.029, 7.7], [6.745, 10.438, 9.797], [3.512, 9.737, 14.225], [4.504, 6.445, 7.892], [2.979, 3.756, 7.595], [8.013, 2.598, 12.832], [3.045, 10.511, 10.972], [10.044, 5.41, 12.461], [4.164, 3.02, 8.419], [10.186, 6.642, 11.463], [4.496, 9.46, 15.453], [4.05, 3.232, 5.271], [2.071, 6.196, 9.346], [5.555, 2.891, 5.856], [8.768, 9.363, 11.529], [9.461, 0.794, 8.702], [3.743, 1.508, 8.828], [9.966, 0.881, 7.172], [5.392, 9.729, 10.337], [0.534, 10.145, 6.86], [2.902, 4.169, 6.004], [2.411, 9.718, 8.599], [6.09, 6.042, 9.932], [6.595, 4.036, 5.344], [0.511, 4.483, 15.878], [0.008, 2.388, 6.896], [2.852, 3.111, 15.885], [5.431, 4.674, 12.081], [2.955, 5.452, 11.634], [4.401, 9.419, 12.877], [0.559, 6.25, 8.71], [9.084, 4.483, 5.942], [4.141, 9.355, 11.254], [1.488, 8.949, 7.514], [4.671, 3.796, 9.76], [8.576, 0.774, 6.362], [6.12, 1.372, 5.681], [6.996, 5.216, 7.643], [7.029, 0.372, 6.617], [2.484, 6.758, 10.808], [2.605, 8.134, 6.628], [6.599, 0.377, 8.241], [6.583, 7.89, 6.17], [3.734, 0.618, 20.652], [2.97, 5.787, 21.056], [6.268, 5.85, 24.801], [1.349, 0.602, 22.995], [3.793, 3.912, 20.603], [2.46, 9.348, 23.277], [6.613, 7.194, 12.865], [9.126, 4.1, 22.797], [2.815, 8.096, 18.874], [9.63, 4.238, 20.699], [4.842, 9.779, 19.586], [9.313, 7.674, 20.744], [3.826, 2.352, 24.766], [3.708, 7.598, 20.646], [10.374, 0.598, 24.382], [3.879, 0.602, 22.801], [9.074, 2.351, 24.757], [2.463, 2.351, 23.286], [7.71, 5.849, 23.274], [9.073, 5.854, 24.753], [6.27, 9.344, 24.802], [6.466, 2.929, 17.408], [1.017, 2.35, 24.809], [5.125, 0.596, 24.386], [3.876, 4.098, 22.802], [2.621, 0.39, 18.952], [3.368, 6.118, 16.69], [6.595, 4.097, 22.994], [6.8, 5.883, 19.558], [5.123, 7.596, 24.38], [10.587, 7.808, 15.815], [5.124, 4.098, 24.387], [7.712, 2.348, 23.279], [2.633, 9.351, 21.15], [4.994, 2.048, 20.12], [1.346, 4.1, 22.996], [7.962, 5.945, 21.192], [8.309, 8.657, 16.672], [9.124, 7.598, 22.79], [6.596, 0.598, 22.992], [-0.001, 7.922, 18.419], [5.729, 4.351, 20.223], [3.957, 9.618, 17.849], [10.371, 4.099, 24.385], [9.088, 0.928, 17.201], [2.46, 5.851, 23.28], [1.016, 5.852, 24.803], [9.128, 0.603, 22.795], [7.286, 0.71, 16.019], [3.874, 7.597, 22.796], [6.269, 2.346, 24.806], [6.801, 2.647, 19.562], [-0.011, 6.03, 20.725], [2.679, 2.344, 21.19], [9.201, 0.626, 20.59], [8.047, 9.367, 21.147], [0.435, 4.452, 18.377], [7.925, 1.045, 18.864], [9.259, 2.886, 16.806], [10.371, 7.599, 24.377], [5.493, 7.128, 20.207], [1.343, 7.6, 22.985], [3.826, 9.347, 24.752], [7.71, 9.348, 23.272], [2.196, 4.579, 17.227], [2.046, 9.058, 14.222], [6.594, 7.598, 22.984], [1.018, 9.346, 24.802], [1.259, 9.434, 19.222], [9.075, 9.35, 24.747], [3.824, 5.852, 24.757], [10.268, 2.355, 20.619], [5.29, 2.468, 14.826], [10.234, 10.528, 15.678], [3.187, 3.98, 18.717], [5.929, 5.495, 17.632], [7.989, 9.868, 12.835], [10.299, 10.768, 18.595], [8.203, 4.192, 19.246], [8.185, 7.314, 18.932], [6.924, 9.117, 14.609], [0.89, 9.226, 15.604], [7.77, 2.199, 21.194], [8.992, 5.721, 16.918], [5.956, 1.768, 16.384], [6.132, 5.956, 13.799], [6.026, 6.936, 15.31], [0.017, 9.367, 20.766], [4.752, 0.957, 17.172], [3.603, 2.459, 14.555], [4.297, 5.569, 14.028], [3.267, 3.334, 13.082], [9.172, 7.446, 17.456], [1.927, 9.49, 16.926], [5.04, 6.588, 16.772], [7.368, 4.938, 14.204], [5.254, 8.03, 17.551], [9.456, 3.922, 13.929]]}, "run_times": ["melt and quench of 2 cells with the learned potential PET-MAD, 64 runs (170 atoms): 3,049 to 9,246 s each on 4 vCPUs (AMD EPYC).", "r²SCAN relaxation, 128 runs (170 atoms): 120 to 1,245 s each on 16 vCPUs (AMD EPYC, Intel Xeon).", "HSE06 single point, 4 runs (170 atoms): 857 to 1,393 s each on 16 vCPUs (AMD EPYC, Intel Xeon)."]}